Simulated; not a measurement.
{"formula": "CaV4O8", "space_group": "Cm", "property": "surface energy and work function", "of": {"face": "(1 0 -1)", "terminations": ["half a plane of Ca, with O at 0.74 Å beneath it as cut", "half a plane of Ca, with O at 0.11 Å beneath it as cut"]}, "method": {"name": "r²SCAN on a slab", "program": "dft", "known_error": "In our r²SCAN tests on four faces of Fe and Ni, work functions were 0.25 to 1.0 eV too low, and Fe's mean surface energy matched measurement; other magnets' are untested."}, "notes": ["The slab was started in the crystal's magnetic order, and no other was tried at the face.", "The surface stress is rough: in our test on one face of a metal, it went from 0.8 to 1.9 N/m with the mesh and the thickness.", "The moments are sizes, for each element's outermost atoms, however deep those lie. Each is within a sphere whose radius is about 0.4 of its atom's shortest bond, so a change in that bond at the face changes the value by that alone.", "The cut leaves half of one plane on each side, and a face that ends in a whole plane can have very different values.", "The cut breaks 13.6 Ca–O (2.36 to 2.86 Å) and 6.8 V–O (1.78 to 1.84 Å) bonds per nm², for the two new faces together.", "The slab's two sides differ, so its energy and stress are their means, and any pair of numbers is in the order of the terminations.", "The slab's atoms weren't shaken in DFT, so any distortion that orders the orbitals at the face may have been missed. In our tests with a U on six faces whose ions have a choice of orbitals, shaking lowered two surface energies, by 12 and 23%.", "The slab is bare and stoichiometric. A learned potential (PET-OMat) chose its cut and starting positions, from which r²SCAN relaxed it, with its middle held. A reconstruction may have been missed, and no other thickness was tried.", "The remaining notes are on the crystal's structure and ground state.", "Without a U, r²SCAN can turn an insulating oxide or halide with moments into a metal.", "r²SCAN can give a metal moments that are too large, or that the real one lacks, and can choose the wrong order."], "caution": "Some of these results are doubtful; see the notes after them.", "structure": {"cell": {"a": 12.927, "b": 3.037, "c": 9.463, "beta": 131.8}, "sites": [["Ca", "2a", 0, 0, 0], ["V", "2a", 0.105, 0, 0.7518], ["V", "2a", 0.2918, 0, 0.4044], ["V", "2a", 0.604, 0, 0.4292], ["V", "2a", 0.7874, 0, 0.0745], ["O", "2a", 0.2399, 0, 0.5442], ["O", "2a", 0.3128, 0, 0.9546], ["O", "2a", 0.2695, 0, 0.1913], ["O", "2a", 0.6149, 0, 0.6265], ["O", "2a", 0.5813, 0, 0.8765], ["O", "2a", 0.6385, 0, 0.2539], ["O", "2a", 0.908, 0, 0.531], ["O", "2a", 0.9825, 0, 0.2862]], "relaxed_in": "r²SCAN", "starting_structure": "a calculated one from the Materials Project", "slab": {"atoms": 78, "thickness_A": 14.1, "surface_cell": {"a": 6.07, "b": 9.67, "gamma": 90.0}}}, "values": {"mean_surface_energy_J_per_m2": 0.72, "work_function_eV": [3.36, 3.44], "mean_tensile_surface_stress_averaged_over_directions_N_per_m": 1.4, "outer_atoms_move_out_from_slab_middle_A": [{"Ca": -1.18}, {"Ca": -0.52}], "moment_within_spheres_of_topmost_atoms_μB": [{"V": 1.36}, {"V": {"least": 0.91, "greatest": 1.25}}], "their_moment_within_spheres_in_the_crystal_μB": [{"V": 0.9}, {"V": 0.91}]}, "ground_state": {"method": "r²SCAN", "program": "dft", "energy_above_hull_meV_per_atom": 83, "magnetic_order": "ferromagnetic", "kind_of_order_is_decided_in_this_method": false}, "notes_on_the_results": {"notes": ["Relaxing moves Ca atoms by up to 1.5 Å, so the values are of a face that has rearranged, and may no longer end as it was cut.", "Relaxed in a learned potential, the crystal itself gains a little by distorting, which may have lowered this surface energy by up to 0.07 J/m².", "In r²SCAN+U (U = 1 eV on V) the crystal has a gap of 0.37 eV. Here it's relaxed and cut without the U, which our slabs keep only for closed shells, or for magnets with a clear gap. The slab's d or f electrons may still have settled in other orbitals than the crystal's, which isn't checked directly.", "The remaining notes are on the crystal's structure and ground state.", "The crystal's relaxation moved far from the starting structure.", "The magnetic order is undecided, since the lowest states are too close to rank with confidence."]}, "run_times": {"this_property": ["The learned potential PET-OMat, first guess at the structure, which DFT may not use (13 atoms): 12 s on 4 vCPUs (AMD EPYC).", "The learned potential PET-OMat, screening and relaxations of candidate slabs, 3 runs (at most 96 atoms): from 2.3 min (1 face) to 6.3 min (13 faces) on 16 vCPUs (AMD EPYC), summing to 12 min.", "r²SCAN relaxation in a fixed cell, 4 runs (spin-polarised, cell with vacuum): from 2.4 min (26 atoms, 72 k-points, 7 steps) to 16 min (78 atoms, 24 k-points, 10 steps) on 16 vCPUs, summing to 32 min.", "r²SCAN single point, 8 runs (spin-polarised): from 1.8 min (13 atoms, 1,548 k-points) to 12 min (78 atoms, 54 k-points, cell with vacuum) on 16 vCPUs, summing to 39 min.", "Together these used 22 vCPU-hours.", "These runs were for 4 cuts of its faces together."]}}